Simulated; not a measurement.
{"formula": "Y6AsTe2Se3", "space_group": "C2/m", "property": "orbital make-up of the electronic states", "method": {"name": "r²SCAN+rVV10, with Löwdin's projections of the states", "program": "our DFT code", "known_error": "In our tests on 61 crystals, our DFT code and VASP agreed within 0.05 eV on a centre and 1 point on a share nine times in ten, but another choice of orbitals often changes a share by 10 to 60% of itself, and typically moves a centre by 0.1 eV, or by 0.3 for an early metal's d and 0.7 for a metal's p."}, "notes": ["Our DFT code projects the states on free atoms' orbitals, made orthogonal by Löwdin's method, and our own script averages over energy, so counts and shares are approximate.", "A shell's centre is the mean energy of the middle 80% of its filled states, over all its element's atoms, and its marks are the means around their 10% and 90% points. Its count includes its share of the bonds, so a formally empty shell has one too.", "Energies are from the Fermi level, and states are counted down to −17 eV. A shell may have gaps between its marks, so its centre is a mean and needn't be a level. Weight in a distant band can pull a mark far out, and the centre too.", "Densities of states are of both spins, and are converged to about 5%, except beside narrow peaks and in dips. Those at the Fermi level are averaged over about 0.1 eV, so beside a steep edge they take in its tail.", "The rest of the states lies in shells that aren't named, such as most elements' outer s, or in no orbital, as between the atoms. Most metals' empty p shells aren't projected on, so their neighbours' counts and shares take in part of that weight.", "The d shell of Y is wide enough to take in part of the neighbours' states, so its weight in the filled states and at the Fermi level can be too high.", "These states are calculated without spin–orbit coupling, which would split Se 4p and Te 5p."], "values": {"filled_shells": {"Y 4d": {"electrons_per_atom": 2.2, "centre_eV": null, "lower_mark_eV": null, "upper_mark_eV": -0.3}, "As 4s": {"electrons_per_atom": 1.5, "centre_eV": -11.59, "lower_mark_eV": -11.6, "upper_mark_eV": -11.3}, "As 4p": {"electrons_per_atom": 3.9, "centre_eV": -3.48, "lower_mark_eV": -4.8, "upper_mark_eV": -2.9}, "Te 5s": {"electrons_per_atom": 1.6, "centre_eV": -12.78, "lower_mark_eV": -13.0, "upper_mark_eV": -12.3}, "Te 5p": {"electrons_per_atom": 4.6, "centre_eV": -4.35, "lower_mark_eV": -5.8, "upper_mark_eV": -3.2}, "Se 4p": {"electrons_per_atom": 4.6, "centre_eV": -5.19, "lower_mark_eV": -6.2, "upper_mark_eV": -4.0}}, "states_at_the_fermi_level_per_eV_per_atom": 0.38, "mean_states_per_eV_per_atom_in_ranges_from_the_fermi_level": {"−1.5 to 0 eV": 0.27, "−0.3 to 0 eV": 0.37, "0 to 0.3 eV": 0.4, "0 to 1.5 eV": 0.64}, "shares_at_the_fermi_level_percent": {"Y 4d": 84, "Se 4p": 3, "Te 5p": 3, "As 4p": 1, "the rest": 8}, "states_at_the_fermi_level_per_eV_per_atom_of_its_element": {"Y 4d": 0.64, "As 4s": 0.005, "As 4p": 0.057, "Te 5s": 0.003, "Te 5p": 0.074, "Se 4p": 0.051}}, "structure": {"cell": {"a": 7.243, "b": 12.566, "c": 7.166, "beta": 109.62}, "sites": [["Y", "4i", 0.2129, 0, 0.7261], ["Y", "8j", 0.2388, 0.1528, 0.2622], ["As", "2a", 0, 0, 0], ["Te", "4g", 0, 0.3363, 0], ["Se", "2d", 0, 0.5, 0.5], ["Se", "4h", 0, 0.1792, 0.5]], "relaxed_in": "r²SCAN+rVV10", "starting_structure": "a calculated one from the Alexandria database"}, "ground_state": {"method": "r²SCAN+rVV10", "program": "our DFT code", "energy_above_hull_meV_per_atom": 37, "magnetic_order": "none"}, "notes_on_the_results": {"notes": ["Part of Y 4d lies far down, among the s bands, which pull its lower mark down to −9.9 eV, and can pull its centre too, which comes out at −3.55 eV, so neither is given as a value.", "Within 1.5 eV of the Fermi level the density of states, per eV and atom and averaged over about 0.1 eV, is highest (1.03) at +1.45 eV. Within 1.5 eV of the Fermi level it is lowest (0.099) at the lower end of that range."]}, "run_times": {"this_property": ["Our DFT code, r²SCAN+rVV10 single point with density of states (12 atoms, 6×6×6 k-mesh, 1,210-point k-mesh for the density of states): 74 s on 16 vCPUs (AMD EPYC)."]}}